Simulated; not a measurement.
{"formula": "Ta3AsTe3", "space_group": "P6_3/m", "property": "band gap", "method": {"name": "HSE06, without phonons or spin–orbit coupling, but for the values that name the coupling", "program": "dft", "known_error": "In our tests HSE06 closed several narrow gaps, of up to 0.3 eV, and an optical one of 0.75 eV. A zero can also be false where the real crystal has a lower symmetry."}, "notes": ["The calculation keeps the crystal's symmetry, so it could miss a gap that needs orbitals or charges to order, or atoms to pair."], "values": {"band_gap_eV": 0.0, "band_gap_with_spin_orbit_eV": 0.0}, "structure": {"cell": {"a": 10.44, "c": 3.543}, "sites": [["Ta", "6h", 0.5048, 0.1225, 0.25], ["As", "2c", "1/3", "2/3", 0.25], ["Te", "6h", 0.3264, 0.2748, 0.25]], "relaxed_in": "r²SCAN", "starting_structure": "a calculated one, made by putting other elements into a structure from the Materials Project or the Crystallography Open Database and relaxing it with the learned potential PET-OMat"}, "ground_state": {"method": "r²SCAN", "program": "dft", "energy_above_hull_meV_per_atom": 28, "band_gap_eV": 0.0, "band_gap_with_spin_orbit_eV": 0.0, "magnetic_order": "none"}, "notes_on_the_results": {"notes": ["The valence and conduction bands overlap, by at least 0.57 eV.", "When HSE06 is made self-consistent with spin–orbit coupling, any gap is still under 0.05 eV."]}, "run_times": {"this_property": ["HSE06 single point with band energies (14 atoms, 72 k-points, bands at 4 k-points): 48 s on 16 vCPUs (AMD EPYC).", "HSE06 single point (14 atoms, 72 k-points): 27 s on 16 vCPUs (AMD EPYC).", "HSE06+SOC single point with band energies (14 atoms, 72 k-points, bands at 1 k-point): 9.5 min on 16 vCPUs (Intel Xeon).", "Together these used 2.9 vCPU-hours."]}}